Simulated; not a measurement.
{"formula": "Y2AgZn3Al4", "space_group": "P-4m2", "property": "optical response and colour of a metal", "method": {"name": "r²SCAN", "program": "dft", "known_error": "In our tests on 21 metals, its reflectance near 633 nm missed the measured one by 4 percentage points in the median, but by 19 to 28 in copper, TiN and AuAl₂, and in an earlier test by 38 in VN."}, "notes": ["The spectrum is that of independent particles, without local fields or spin–orbit coupling. The free electrons' damping isn't calculated, but taken as 0.1 eV. The transitions between bands are smeared by 0.1 eV, and their lifetimes, which would smooth peaks and dips, are left out.", "A reflectance is a flat surface's at normal incidence, and the colour is that of its mirror reflection in daylight. They and ε are means over polarisations. The film is free-standing and has that mean ε, and the sunlight is AM1.5G. The sphere is far smaller than the wavelength, and a value for a range is a mean over photon energy. The dip is the lowest clear local minimum from 390 to 750 nm, and its place is only rough.", "The lowest plasmon is taken as the first energy at which ε₁ rises through zero with an ε₂ under 2, or under 5 if that zero is sharp. The strongest peak of energy loss can lie far higher. Over 8 eV ε₁ often grazes zero, so the plasmon can be many eV wide, and another zero could have counted. Its energy hasn't been tested against measurement."], "values": {"unscreened_plasma_energy_of_free_electrons_eV": 4.89, "least_unscreened_plasma_energy_over_polarisations_eV": 4.76, "polarisation_of_plasmon_and_onset": "none, as they are those of the mean ε", "lowest_plasmon_eV": 13.42, "interband_onset_eV": null, "reflectance_percent": {"450 nm": 55, "550 nm": 55, "633 nm": 54, "650 nm": 54}, "permittivity_at_633_nm": {"ε1": 1.4, "ε2": 22}, "dip_in_reflectance": {"wavelength_nm": 410, "reflectance_percent": 53}, "interband_ε2": {"0.5 eV": 45, "0.75 eV": 29, "1 eV": 27, "1.25 eV": 21, "1.5 eV": 25, "2 eV": 22, "3 eV": 16, "5 eV": 7.0}, "colour_CIELAB": {"L*": 79, "a*": -1, "b*": 0, "C*": 1}, "sunlight_absorbed_by_an_opaque_piece_percent": 41, "daylight_through_a_10_nm_film_percent": 20, "width_of_hyperbolic_range_eV": 0.0, "absorption_of_a_small_sphere_in_water_um2_per_um3": {"400 to 700 nm": 13, "700 to 1350 nm": 5.7}, "mean_interband_ε2_from_800_to_2500_nm": 27}, "structure": {"cell": {"a": 4.147, "c": 10.828}, "sites": [["Y", "2g", 0, 0.5, 0.2531], ["Ag", "1a", 0, 0, 0], ["Zn", "1b", 0.5, 0.5, 0], ["Zn", "2g", 0, 0.5, 0.6391], ["Al", "1c", 0.5, 0.5, 0.5], ["Al", "1d", 0, 0, 0.5], ["Al", "2g", 0, 0.5, 0.8627]], "relaxed_in": "r²SCAN", "starting_structure": "a calculated one from the Alexandria database"}, "ground_state": {"method": "r²SCAN", "program": "dft", "energy_above_hull_meV_per_atom": 35, "magnetic_order": "none"}, "notes_on_the_results": {"notes": ["The free electrons' plasma energy is 4.89 eV (4.9 across c and 4.8 along c). The mean ε₁ first rises through zero at 1.32 eV, but with an ε₂ of 22 that is too damped to count as a plasmon. The lowest zero that is sharp, or has little loss, is the plasmon at 13.42 eV.", "The mean ε₂ of the transitions between bands is already over 1 at 0.3 eV, the lowest energy that is looked at, so no onset is given. A clear window, in which it stays under 1 just above the plasmon, is looked for only where the plasmon lies under 5 eV.", "At 633 nm, depending on the polarisation, it reflects 55% across c and 52% along c, a contrast of 3 points.", "The absorption of a small sphere of it in water has no strong, clear peak between 0.5 and 5 eV, but rises to 67 μm² per μm³ by 5 eV. The sphere's plasmon needs ε₁ near −3.5 and a small ε₂.", "From 2.11 eV to 2.58 eV, ε₁ is negative for one polarisation and positive for another, and that is the widest of several such stretches. But to count as hyperbolic it has to be larger in size than ε₂ in both, and no such range is 0.05 eV wide. Within that stretch it comes nearest at 2.16 eV, where ε is −0.76 + 24i across c and 0.62 + 19i along c."]}, "run_times": {"this_property": ["r²SCAN single point with independent-particle optics (10 atoms, 324 k-points, 162-point k-mesh for the optics, 111 bands, k·p interpolation between the k-points): 75 s on 4 vCPUs (AMD EPYC)."]}}